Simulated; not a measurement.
{"series": "Guests in place of N at 0.0 and 4.3 Å in TiN(100)", "what_changes": "the guest", "about": "These values are gathered from the members' own records, and the series may have further members that aren't given here. A pair of members is compared in the methods that have both. The methods disagree on it if two put it in opposite orders, each by more than any stated margin, and it's otherwise too close to tell if one is within that margin. Signs are counted likewise. A percentage is null where the mean size is within the margin. Agreement between methods doesn't show that they're right.", "quantities": [{"quantity": "the formation energy at the inner site, in eV", "methods_and_checks": ["Plane-wave PAW DFT in VASP 6.6.1, with its usual datasets at 450 eV. rev-vdW-DF2 made the structures, from the proposals of the learned potential PET-MAD. RPBE, BEEF-vdW and r²SCAN+rVV10 are single points on those, with all lengths scaled to each one's own lattice. The face is an ideal one, in a small cell with no other defect, and energies are electronic unless they say otherwise. The outer site is that element's outermost, and the inner one the deepest that was calculated on the same sublattice, each with its depth under the face's outermost atoms. B, C, N, O, P, S, the halogens, Ga, As, In and Sb are counted from their hydrides less H2, H from H2, Mn from its free atom, and the rest from their solids. Our check against measurements, mostly quoted ones, had only lone atoms in pure metals, with no halogen and only two on a lattice site. It added the interstitials' zero-point energies. For the deepest H's energy against the enthalpy of solution in the bulk, in 14 cases (H), rev-vdW-DF2 was off by a mean 0.11 eV (24% of their mean size), and by 21% in the changes between them, which met our mark. The first figure is 42% in RPBE, 52% in BEEF-vdW and 23% in r²SCAN+rVV10. For the face's state against the deepest, beside the enthalpy of segregation, in 15 cases (C, S, Si and H), rev-vdW-DF2 was off by a mean 0.29 eV (23% of their mean size), and by 56% in the changes between them, which missed our mark. The first figure is 25% in RPBE, 25% in BEEF-vdW and 30% in r²SCAN+rVV10. Those on a lattice site were off by 0.70 eV (50%) and 0.75 eV (79%), against measurements that we had marked beforehand as weak."], "members": [{"member": "B", "RPBE": 0.3}, {"member": "C", "note": "The state at 0.0 Å may be a magnet, as its test with spin gave no usable energy.", "rev-vdW-DF2": 1.9, "RPBE": 1.68, "BEEF-vdW": 1.75, "r²SCAN+rVV10": 1.93}, {"member": "O", "note": "The state at 2.1 Å may be a magnet, as its test with spin gave no usable energy. The state at 4.3 Å may be a magnet, as its test with spin gave no usable energy.", "rev-vdW-DF2": -0.05, "RPBE": -0.06, "r²SCAN+rVV10": -0.08}, {"member": "F", "note": "At 0.0 Å the guest lies 1.4 Å off the site, beside or over the vacancy, rather than in it. The state at 2.1 Å is 0.06 eV lower with spin in rev-vdW-DF2, with a moment of 1.1 μB. Every method's energy includes that gain, and the structure wasn't relaxed with it.", "rev-vdW-DF2": 1.74, "RPBE": 1.44, "BEEF-vdW": 1.45, "r²SCAN+rVV10": 1.73}, {"member": "Al", "note": "At 0.0 Å the guest lies 1.5 Å off the site, beside or over the vacancy, rather than in it. The state at 2.1 Å isn't the lowest that was found. A structure with one of the film's atoms moved by over 1.5 Å lies 1.49 eV lower, in rev-vdW-DF2 on the structures' mesh, and such structures weren't sought for themselves. The state at 4.3 Å may be a magnet, as its test with spin gave no usable energy.", "rev-vdW-DF2": 8.08, "RPBE": 7.27, "BEEF-vdW": 7.68, "r²SCAN+rVV10": 8.6}, {"member": "Si", "note": "At 0.0 Å the guest lies 1.1 Å off the site, beside or over the vacancy, rather than in it. The state at 4.3 Å may be a magnet, as its test with spin gave no usable energy.", "rev-vdW-DF2": 6.08, "RPBE": 5.22, "BEEF-vdW": 5.62, "r²SCAN+rVV10": 6.33}, {"member": "P", "note": "At 0.0 Å the guest lies 1.0 Å off the site, beside or over the vacancy, rather than in it.", "rev-vdW-DF2": 3.45, "RPBE": 3.11, "BEEF-vdW": 3.16, "r²SCAN+rVV10": 3.65}, {"member": "S", "note": "At 0.0 Å the guest lies 1.1 Å off the site, beside or over the vacancy, rather than in it.", "rev-vdW-DF2": 2.57, "RPBE": 2.45, "BEEF-vdW": 2.42, "r²SCAN+rVV10": 2.74}, {"member": "Cl", "note": "At 0.0 Å the guest lies 1.5 Å off the site, beside or over the vacancy, rather than in it. The state at 0.0 Å may be a magnet, as its test with spin gave no usable energy.", "rev-vdW-DF2": 4.46, "RPBE": 4.41, "BEEF-vdW": 4.36, "r²SCAN+rVV10": 4.68}, {"member": "Sc", "note": "At 0.0 Å the guest lies 1.8 Å off the site, beside or over the vacancy, rather than in it. At 4.3 Å the guest lies 1.0 Å off the site, beside or over the vacancy, rather than in it. The state at 0.0 Å is 0.11 eV lower with spin in rev-vdW-DF2, with a moment of 2.4 μB. Every method's energy includes that gain, and the structure wasn't relaxed with it. The state at 0.0 Å isn't the lowest that was found. A structure with the guest over 2.4 Å from the site lies 0.72 eV lower, in rev-vdW-DF2 on the structures' mesh, and such structures weren't sought for themselves. The state at 2.1 Å may be a magnet, as its test with spin gave no usable energy. The state at 2.1 Å isn't the lowest that was found. A structure with one of the film's atoms moved by over 1.5 Å lies 5.71 eV lower, in rev-vdW-DF2 on the structures' mesh, and such structures weren't sought for themselves.", "rev-vdW-DF2": 9.83, "RPBE": 9.29, "BEEF-vdW": 9.53, "r²SCAN+rVV10": 10.6}, {"member": "Ti", "note": "At 0.0 Å the guest lies 1.3 Å off the site, beside or over the vacancy, rather than in it. At 4.3 Å the guest lies 1.0 Å off the site, beside or over the vacancy, rather than in it. The state at 0.0 Å is 0.07 eV lower with spin in rev-vdW-DF2, with a moment of 2.3 μB. Every method's energy includes that gain, and the structure wasn't relaxed with it. The state at 0.0 Å isn't the lowest that was found. A structure with the guest over 2.4 Å from the site lies 0.41 eV lower, in rev-vdW-DF2 on the structures' mesh, and such structures weren't sought for themselves. The state at 2.1 Å isn't the lowest that was found. A structure with one of the film's atoms moved by over 1.5 Å lies 4.33 eV lower, in rev-vdW-DF2 on the structures' mesh, and such structures weren't sought for themselves. The state at 4.3 Å may be a magnet, as its test with spin gave no usable energy.", "rev-vdW-DF2": 8.7, "RPBE": 8.02, "BEEF-vdW": 8.37, "r²SCAN+rVV10": 9.32}, {"member": "Mn", "note": "At 0.0 Å the guest lies 1.3 Å off the site, beside or over the vacancy, rather than in it. At 4.3 Å the guest lies 1.0 Å off the site, beside or over the vacancy, rather than in it. 1 of DFT's relaxations failed, so a lower state may have been missed. The state at 2.1 Å has almost no net moment in rev-vdW-DF2, RPBE, BEEF-vdW and r²SCAN+rVV10, and a second start, from scratch, found no lower state. The state at 4.3 Å has almost no net moment in rev-vdW-DF2, RPBE, BEEF-vdW and r²SCAN+rVV10, and a second start, from scratch, found no lower state.", "rev-vdW-DF2": 2.78, "RPBE": 2.74, "BEEF-vdW": 3.03, "r²SCAN+rVV10": 3.97}, {"member": "Co", "note": "At 0.0 Å the guest lies 0.8 Å off the site, beside or over the vacancy, rather than in it. 1 of DFT's relaxations failed, so a lower state may have been missed. The state at 2.1 Å has almost no net moment in rev-vdW-DF2, RPBE, BEEF-vdW and r²SCAN+rVV10, and a second start, from scratch, found no lower state. The state at 4.3 Å has almost no net moment in rev-vdW-DF2, RPBE, BEEF-vdW and r²SCAN+rVV10, and a second start, from scratch, found no lower state.", "rev-vdW-DF2": 4.92, "RPBE": 4.26, "BEEF-vdW": 4.66, "r²SCAN+rVV10": 5.31}, {"member": "Ni", "note": "At 0.0 Å the guest lies 1.0 Å off the site, beside or over the vacancy, rather than in it.", "rev-vdW-DF2": 4.55, "RPBE": 3.9, "BEEF-vdW": 4.3, "r²SCAN+rVV10": 4.8}, {"member": "Cu", "note": "At 0.0 Å the guest lies 1.3 Å off the site, beside or over the vacancy, rather than in it. The state at 4.3 Å may be a magnet, as its test with spin gave no usable energy.", "rev-vdW-DF2": 5.5, "RPBE": 4.84, "BEEF-vdW": 5.27, "r²SCAN+rVV10": 5.8}, {"member": "Zn", "note": "At 0.0 Å the guest lies 1.5 Å off the site, beside or over the vacancy, rather than in it. The state at 0.0 Å may be a magnet, as its test with spin gave no usable energy.", "rev-vdW-DF2": 6.39, "RPBE": 5.78, "BEEF-vdW": 6.2, "r²SCAN+rVV10": 6.72}, {"member": "Ga", "note": "At 0.0 Å the guest lies 1.3 Å off the site, beside or over the vacancy, rather than in it. The state at 0.0 Å may be a magnet, as its test with spin gave no usable energy. The state at 2.1 Å may be a magnet, as its test with spin gave no usable energy.", "rev-vdW-DF2": 5.16, "RPBE": 4.86, "BEEF-vdW": 5.09, "r²SCAN+rVV10": 5.36}, {"member": "As", "note": "At 0.0 Å the guest lies 1.3 Å off the site, beside or over the vacancy, rather than in it. The state at 4.3 Å may be a magnet, as its test with spin gave no usable energy.", "rev-vdW-DF2": 4.78, "RPBE": 4.45, "BEEF-vdW": 4.55, "r²SCAN+rVV10": 4.98}, {"member": "Br", "note": "At 0.0 Å the guest lies 1.7 Å off the site, beside or over the vacancy, rather than in it. The state at 2.1 Å may be a magnet, as its test with spin gave no usable energy.", "rev-vdW-DF2": 6.47, "RPBE": 6.35, "BEEF-vdW": 6.36, "r²SCAN+rVV10": 6.76}, {"member": "Zr", "note": "At 0.0 Å the guest lies 1.5 Å off the site, beside or over the vacancy, rather than in it. At 4.3 Å the guest lies 1.2 Å off the site, beside or over the vacancy, rather than in it. The state at 0.0 Å isn't the lowest that was found. A structure with the guest over 2.4 Å from the site lies 0.39 eV lower, in rev-vdW-DF2 on the structures' mesh, and such structures weren't sought for themselves. The state at 2.1 Å isn't the lowest that was found. A structure with one of the film's atoms moved by over 1.5 Å lies 6.67 eV lower, in rev-vdW-DF2 on the structures' mesh, and such structures weren't sought for themselves.", "rev-vdW-DF2": 11.1, "RPBE": 10.18, "BEEF-vdW": 10.63, "r²SCAN+rVV10": 11.7}, {"member": "Nb", "note": "At 0.0 Å the guest lies 1.3 Å off the site, beside or over the vacancy, rather than in it. At 4.3 Å the guest lies 1.0 Å off the site, beside or over the vacancy, rather than in it. The state at 2.1 Å isn't the lowest that was found. A structure with one of the film's atoms moved by over 1.5 Å lies 5.53 eV lower, in rev-vdW-DF2 on the structures' mesh, and such structures weren't sought for themselves.", "rev-vdW-DF2": 10.8, "RPBE": 9.84, "BEEF-vdW": 10.34, "r²SCAN+rVV10": 11.3}, {"member": "Mo", "note": "At 0.0 Å the guest lies 1.1 Å off the site, beside or over the vacancy, rather than in it. At 4.3 Å the guest lies 0.9 Å off the site, beside or over the vacancy, rather than in it. The state at 2.1 Å isn't the lowest that was found. A structure with one of the film's atoms moved by over 1.5 Å lies 4.12 eV lower, in rev-vdW-DF2 on the structures' mesh, and such structures weren't sought for themselves.", "rev-vdW-DF2": 10.02, "RPBE": 9.02, "BEEF-vdW": 9.51, "r²SCAN+rVV10": 10.41}, {"member": "Ru", "note": "At 0.0 Å the guest lies 1.0 Å off the site, beside or over the vacancy, rather than in it.", "rev-vdW-DF2": 7.59, "RPBE": 6.7, "BEEF-vdW": 7.15, "r²SCAN+rVV10": 7.73}, {"member": "Rh", "note": "At 0.0 Å the guest lies 1.1 Å off the site, beside or over the vacancy, rather than in it.", "rev-vdW-DF2": 6.27, "RPBE": 5.41, "BEEF-vdW": 5.88, "r²SCAN+rVV10": 6.39}, {"member": "Pd", "note": "At 0.0 Å the guest lies 1.3 Å off the site, beside or over the vacancy, rather than in it.", "rev-vdW-DF2": 6.26, "RPBE": 5.45, "BEEF-vdW": 5.96, "r²SCAN+rVV10": 6.53}, {"member": "Ag", "note": "At 0.0 Å the guest lies 1.6 Å off the site, beside or over the vacancy, rather than in it.", "rev-vdW-DF2": 8.11, "RPBE": 7.4, "BEEF-vdW": 7.95, "r²SCAN+rVV10": 8.59}, {"member": "In", "note": "At 0.0 Å the guest lies 1.8 Å off the site, beside or over the vacancy, rather than in it. The state at 0.0 Å may be a magnet, as its test with spin gave no usable energy. The state at 4.3 Å may be a magnet, as its test with spin gave no usable energy.", "rev-vdW-DF2": 8.56, "RPBE": 8.28, "BEEF-vdW": 8.53, "r²SCAN+rVV10": 9.15}, {"member": "Sn", "note": "At 0.0 Å the guest lies 1.7 Å off the site, beside or over the vacancy, rather than in it.", "rev-vdW-DF2": 10.87, "RPBE": 10.14, "BEEF-vdW": 10.7, "r²SCAN+rVV10": 11.42}, {"member": "Sb", "note": "At 0.0 Å the guest lies 1.7 Å off the site, beside or over the vacancy, rather than in it. The state at 4.3 Å may be a magnet, as its test with spin gave no usable energy.", "rev-vdW-DF2": 9.07, "RPBE": 8.59, "BEEF-vdW": 8.8, "r²SCAN+rVV10": 9.56}, {"member": "I", "note": "At 0.0 Å the guest lies 2.0 Å off the site, beside or over the vacancy, rather than in it. The state at 0.0 Å may be a magnet, as its test with spin gave no usable energy. The state at 4.3 Å may be a magnet, as its test with spin gave no usable energy.", "rev-vdW-DF2": 10.4, "RPBE": 10.12, "BEEF-vdW": 10.23, "r²SCAN+rVV10": 10.98}, {"member": "Hf", "note": "At 0.0 Å the guest lies 1.5 Å off the site, beside or over the vacancy, rather than in it. At 4.3 Å the guest lies 1.2 Å off the site, beside or over the vacancy, rather than in it. The state at 0.0 Å isn't the lowest that was found. A structure with the guest over 2.4 Å from the site lies 0.44 eV lower, in rev-vdW-DF2 on the structures' mesh, and such structures weren't sought for themselves. The state at 2.1 Å isn't the lowest that was found. A structure with one of the film's atoms moved by over 1.5 Å lies 6.87 eV lower, in rev-vdW-DF2 on the structures' mesh, and such structures weren't sought for themselves.", "rev-vdW-DF2": 11.29, "RPBE": 10.42, "BEEF-vdW": 10.87, "r²SCAN+rVV10": 11.89}, {"member": "Ta", "note": "At 0.0 Å the guest lies 1.3 Å off the site, beside or over the vacancy, rather than in it. At 4.3 Å the guest lies 1.0 Å off the site, beside or over the vacancy, rather than in it. The state at 2.1 Å isn't the lowest that was found. A structure with one of the film's atoms moved by over 1.5 Å lies 6.01 eV lower, in rev-vdW-DF2 on the structures' mesh, and such structures weren't sought for themselves.", "rev-vdW-DF2": 11.42, "RPBE": 10.46, "BEEF-vdW": 10.98, "r²SCAN+rVV10": 11.96}, {"member": "W", "note": "At 0.0 Å the guest lies 1.1 Å off the site, beside or over the vacancy, rather than in it. At 4.3 Å the guest lies 0.9 Å off the site, beside or over the vacancy, rather than in it. The state at 2.1 Å may be a magnet, as its test with spin gave no usable energy. The state at 2.1 Å isn't the lowest that was found. A structure with one of the film's atoms moved by over 1.5 Å lies 4.84 eV lower, in rev-vdW-DF2 on the structures' mesh, and such structures weren't sought for themselves.", "rev-vdW-DF2": 11.08, "RPBE": 10.08, "BEEF-vdW": 10.62, "r²SCAN+rVV10": 11.56}, {"member": "Ir", "note": "At 0.0 Å the guest lies 1.1 Å off the site, beside or over the vacancy, rather than in it. The state at 0.0 Å may be a magnet, as its test with spin gave no usable energy.", "rev-vdW-DF2": 7.21, "RPBE": 6.23, "BEEF-vdW": 6.75, "r²SCAN+rVV10": 7.28}, {"member": "Pt", "note": "At 0.0 Å the guest lies 1.3 Å off the site, beside or over the vacancy, rather than in it.", "rev-vdW-DF2": 6.49, "RPBE": 5.54, "BEEF-vdW": 6.09, "r²SCAN+rVV10": 6.6}]}, {"quantity": "the energy at the outer site over that at the inner, in eV", "methods_and_checks": ["Plane-wave PAW DFT in VASP 6.6.1, with its usual datasets at 450 eV. rev-vdW-DF2 made the structures, from the proposals of the learned potential PET-MAD. RPBE, BEEF-vdW and r²SCAN+rVV10 are single points on those, with all lengths scaled to each one's own lattice. The face is an ideal one, in a small cell with no other defect, and energies are electronic unless they say otherwise. The outer site is that element's outermost, and the inner one the deepest that was calculated on the same sublattice, each with its depth under the face's outermost atoms. B, C, N, O, P, S, the halogens, Ga, As, In and Sb are counted from their hydrides less H2, H from H2, Mn from its free atom, and the rest from their solids. Our check against measurements, mostly quoted ones, had only lone atoms in pure metals, with no halogen and only two on a lattice site. It added the interstitials' zero-point energies. For the deepest H's energy against the enthalpy of solution in the bulk, in 14 cases (H), rev-vdW-DF2 was off by a mean 0.11 eV (24% of their mean size), and by 21% in the changes between them, which met our mark. The first figure is 42% in RPBE, 52% in BEEF-vdW and 23% in r²SCAN+rVV10. For the face's state against the deepest, beside the enthalpy of segregation, in 15 cases (C, S, Si and H), rev-vdW-DF2 was off by a mean 0.29 eV (23% of their mean size), and by 56% in the changes between them, which missed our mark. The first figure is 25% in RPBE, 25% in BEEF-vdW and 30% in r²SCAN+rVV10. Those on a lattice site were off by 0.70 eV (50%) and 0.75 eV (79%), against measurements that we had marked beforehand as weak."], "members": [{"member": "B", "rev-vdW-DF2": 0.02, "RPBE": 0.1, "r²SCAN+rVV10": -0.05}, {"member": "C", "note": "The state at 0.0 Å may be a magnet, as its test with spin gave no usable energy."}, {"member": "O", "note": "The state at 2.1 Å may be a magnet, as its test with spin gave no usable energy. The state at 4.3 Å may be a magnet, as its test with spin gave no usable energy.", "rev-vdW-DF2": -0.54, "RPBE": -0.53, "BEEF-vdW": -0.54, "r²SCAN+rVV10": -0.51}, {"member": "F", "note": "At 0.0 Å the guest lies 1.4 Å off the site, beside or over the vacancy, rather than in it. The state at 2.1 Å is 0.06 eV lower with spin in rev-vdW-DF2, with a moment of 1.1 μB. Every method's energy includes that gain, and the structure wasn't relaxed with it.", "rev-vdW-DF2": -1.36, "RPBE": -1.42, "BEEF-vdW": -1.33, "r²SCAN+rVV10": -1.36}, {"member": "Al", "note": "At 0.0 Å the guest lies 1.5 Å off the site, beside or over the vacancy, rather than in it. The state at 2.1 Å isn't the lowest that was found. A structure with one of the film's atoms moved by over 1.5 Å lies 1.49 eV lower, in rev-vdW-DF2 on the structures' mesh, and such structures weren't sought for themselves. The state at 4.3 Å may be a magnet, as its test with spin gave no usable energy.", "rev-vdW-DF2": -5.22, "RPBE": -4.95, "BEEF-vdW": -4.98, "r²SCAN+rVV10": -5.61}, {"member": "Si", "note": "At 0.0 Å the guest lies 1.1 Å off the site, beside or over the vacancy, rather than in it. The state at 4.3 Å may be a magnet, as its test with spin gave no usable energy.", "rev-vdW-DF2": -4.22, "RPBE": -4.0, "BEEF-vdW": -3.99, "r²SCAN+rVV10": -4.55}, {"member": "P", "note": "At 0.0 Å the guest lies 1.0 Å off the site, beside or over the vacancy, rather than in it.", "rev-vdW-DF2": -3.64, "RPBE": -3.51, "BEEF-vdW": -3.46, "r²SCAN+rVV10": -3.89}, {"member": "S", "note": "At 0.0 Å the guest lies 1.1 Å off the site, beside or over the vacancy, rather than in it.", "rev-vdW-DF2": -3.69, "RPBE": -3.65, "BEEF-vdW": -3.59, "r²SCAN+rVV10": -3.89}, {"member": "Cl", "note": "At 0.0 Å the guest lies 1.5 Å off the site, beside or over the vacancy, rather than in it. The state at 0.0 Å may be a magnet, as its test with spin gave no usable energy.", "rev-vdW-DF2": -4.67, "RPBE": -4.73, "BEEF-vdW": -4.65, "r²SCAN+rVV10": -4.86}, {"member": "Sc", "note": "At 0.0 Å the guest lies 1.8 Å off the site, beside or over the vacancy, rather than in it. At 4.3 Å the guest lies 1.0 Å off the site, beside or over the vacancy, rather than in it. The state at 0.0 Å is 0.11 eV lower with spin in rev-vdW-DF2, with a moment of 2.4 μB. Every method's energy includes that gain, and the structure wasn't relaxed with it. The state at 0.0 Å isn't the lowest that was found. A structure with the guest over 2.4 Å from the site lies 0.72 eV lower, in rev-vdW-DF2 on the structures' mesh, and such structures weren't sought for themselves. The state at 2.1 Å may be a magnet, as its test with spin gave no usable energy. The state at 2.1 Å isn't the lowest that was found. A structure with one of the film's atoms moved by over 1.5 Å lies 5.71 eV lower, in rev-vdW-DF2 on the structures' mesh, and such structures weren't sought for themselves.", "rev-vdW-DF2": -5.8, "RPBE": -5.72, "BEEF-vdW": -5.72, "r²SCAN+rVV10": -6.16}, {"member": "Ti", "note": "At 0.0 Å the guest lies 1.3 Å off the site, beside or over the vacancy, rather than in it. At 4.3 Å the guest lies 1.0 Å off the site, beside or over the vacancy, rather than in it. The state at 0.0 Å is 0.07 eV lower with spin in rev-vdW-DF2, with a moment of 2.3 μB. Every method's energy includes that gain, and the structure wasn't relaxed with it. The state at 0.0 Å isn't the lowest that was found. A structure with the guest over 2.4 Å from the site lies 0.41 eV lower, in rev-vdW-DF2 on the structures' mesh, and such structures weren't sought for themselves. The state at 2.1 Å isn't the lowest that was found. A structure with one of the film's atoms moved by over 1.5 Å lies 4.33 eV lower, in rev-vdW-DF2 on the structures' mesh, and such structures weren't sought for themselves. The state at 4.3 Å may be a magnet, as its test with spin gave no usable energy.", "rev-vdW-DF2": -4.02, "RPBE": -3.85, "BEEF-vdW": -3.95, "r²SCAN+rVV10": -4.32}, {"member": "Mn", "note": "At 0.0 Å the guest lies 1.3 Å off the site, beside or over the vacancy, rather than in it. At 4.3 Å the guest lies 1.0 Å off the site, beside or over the vacancy, rather than in it. 1 of DFT's relaxations failed, so a lower state may have been missed. The state at 2.1 Å has almost no net moment in rev-vdW-DF2, RPBE, BEEF-vdW and r²SCAN+rVV10, and a second start, from scratch, found no lower state. The state at 4.3 Å has almost no net moment in rev-vdW-DF2, RPBE, BEEF-vdW and r²SCAN+rVV10, and a second start, from scratch, found no lower state.", "rev-vdW-DF2": -2.62, "RPBE": -2.71, "BEEF-vdW": -2.79, "r²SCAN+rVV10": -3.46}, {"member": "Co", "note": "At 0.0 Å the guest lies 0.8 Å off the site, beside or over the vacancy, rather than in it. 1 of DFT's relaxations failed, so a lower state may have been missed. The state at 2.1 Å has almost no net moment in rev-vdW-DF2, RPBE, BEEF-vdW and r²SCAN+rVV10, and a second start, from scratch, found no lower state. The state at 4.3 Å has almost no net moment in rev-vdW-DF2, RPBE, BEEF-vdW and r²SCAN+rVV10, and a second start, from scratch, found no lower state.", "rev-vdW-DF2": -1.61, "RPBE": -1.61, "BEEF-vdW": -1.68, "r²SCAN+rVV10": -1.64}, {"member": "Ni", "note": "At 0.0 Å the guest lies 1.0 Å off the site, beside or over the vacancy, rather than in it.", "rev-vdW-DF2": -1.88, "RPBE": -1.87, "BEEF-vdW": -1.97, "r²SCAN+rVV10": -1.74}, {"member": "Cu", "note": "At 0.0 Å the guest lies 1.3 Å off the site, beside or over the vacancy, rather than in it. The state at 4.3 Å may be a magnet, as its test with spin gave no usable energy.", "rev-vdW-DF2": -2.79, "RPBE": -2.8, "BEEF-vdW": -2.92, "r²SCAN+rVV10": -2.67}, {"member": "Zn", "note": "At 0.0 Å the guest lies 1.5 Å off the site, beside or over the vacancy, rather than in it. The state at 0.0 Å may be a magnet, as its test with spin gave no usable energy.", "rev-vdW-DF2": -3.82, "RPBE": -3.8, "BEEF-vdW": -3.95, "r²SCAN+rVV10": -3.78}, {"member": "Ga", "note": "At 0.0 Å the guest lies 1.3 Å off the site, beside or over the vacancy, rather than in it. The state at 0.0 Å may be a magnet, as its test with spin gave no usable energy. The state at 2.1 Å may be a magnet, as its test with spin gave no usable energy.", "rev-vdW-DF2": -4.46, "RPBE": -4.4, "BEEF-vdW": -4.5, "r²SCAN+rVV10": -4.64}, {"member": "As", "note": "At 0.0 Å the guest lies 1.3 Å off the site, beside or over the vacancy, rather than in it. The state at 4.3 Å may be a magnet, as its test with spin gave no usable energy.", "rev-vdW-DF2": -5.33, "RPBE": -5.19, "BEEF-vdW": -5.22, "r²SCAN+rVV10": -5.59}, {"member": "Br", "note": "At 0.0 Å the guest lies 1.7 Å off the site, beside or over the vacancy, rather than in it. The state at 2.1 Å may be a magnet, as its test with spin gave no usable energy.", "rev-vdW-DF2": -6.9, "RPBE": -6.88, "BEEF-vdW": -6.87, "r²SCAN+rVV10": -7.2}, {"member": "Zr", "note": "At 0.0 Å the guest lies 1.5 Å off the site, beside or over the vacancy, rather than in it. At 4.3 Å the guest lies 1.2 Å off the site, beside or over the vacancy, rather than in it. The state at 0.0 Å isn't the lowest that was found. A structure with the guest over 2.4 Å from the site lies 0.39 eV lower, in rev-vdW-DF2 on the structures' mesh, and such structures weren't sought for themselves. The state at 2.1 Å isn't the lowest that was found. A structure with one of the film's atoms moved by over 1.5 Å lies 6.67 eV lower, in rev-vdW-DF2 on the structures' mesh, and such structures weren't sought for themselves.", "rev-vdW-DF2": -6.17, "RPBE": -5.8, "BEEF-vdW": -5.94, "r²SCAN+rVV10": -6.52}, {"member": "Nb", "note": "At 0.0 Å the guest lies 1.3 Å off the site, beside or over the vacancy, rather than in it. At 4.3 Å the guest lies 1.0 Å off the site, beside or over the vacancy, rather than in it. The state at 2.1 Å isn't the lowest that was found. A structure with one of the film's atoms moved by over 1.5 Å lies 5.53 eV lower, in rev-vdW-DF2 on the structures' mesh, and such structures weren't sought for themselves.", "rev-vdW-DF2": -5.46, "RPBE": -5.14, "BEEF-vdW": -5.31, "r²SCAN+rVV10": -5.81}, {"member": "Mo", "note": "At 0.0 Å the guest lies 1.1 Å off the site, beside or over the vacancy, rather than in it. At 4.3 Å the guest lies 0.9 Å off the site, beside or over the vacancy, rather than in it. The state at 2.1 Å isn't the lowest that was found. A structure with one of the film's atoms moved by over 1.5 Å lies 4.12 eV lower, in rev-vdW-DF2 on the structures' mesh, and such structures weren't sought for themselves.", "rev-vdW-DF2": -4.9, "RPBE": -4.59, "BEEF-vdW": -4.75, "r²SCAN+rVV10": -5.16}, {"member": "Ru", "note": "At 0.0 Å the guest lies 1.0 Å off the site, beside or over the vacancy, rather than in it.", "rev-vdW-DF2": -4.13, "RPBE": -4.03, "BEEF-vdW": -4.15, "r²SCAN+rVV10": -4.22}, {"member": "Rh", "note": "At 0.0 Å the guest lies 1.1 Å off the site, beside or over the vacancy, rather than in it.", "rev-vdW-DF2": -3.93, "RPBE": -3.89, "BEEF-vdW": -4.02, "r²SCAN+rVV10": -3.97}, {"member": "Pd", "note": "At 0.0 Å the guest lies 1.3 Å off the site, beside or over the vacancy, rather than in it.", "rev-vdW-DF2": -4.47, "RPBE": -4.49, "BEEF-vdW": -4.62, "r²SCAN+rVV10": -4.56}, {"member": "Ag", "note": "At 0.0 Å the guest lies 1.6 Å off the site, beside or over the vacancy, rather than in it.", "rev-vdW-DF2": -5.75, "RPBE": -5.82, "BEEF-vdW": -5.98, "r²SCAN+rVV10": -5.89}, {"member": "In", "note": "At 0.0 Å the guest lies 1.8 Å off the site, beside or over the vacancy, rather than in it. The state at 0.0 Å may be a magnet, as its test with spin gave no usable energy. The state at 4.3 Å may be a magnet, as its test with spin gave no usable energy.", "rev-vdW-DF2": -8.19, "RPBE": -8.09, "BEEF-vdW": -8.31, "r²SCAN+rVV10": -8.57}, {"member": "Sn", "note": "At 0.0 Å the guest lies 1.7 Å off the site, beside or over the vacancy, rather than in it.", "rev-vdW-DF2": -9.07, "RPBE": -8.87, "BEEF-vdW": -9.09, "r²SCAN+rVV10": -9.63}, {"member": "Sb", "note": "At 0.0 Å the guest lies 1.7 Å off the site, beside or over the vacancy, rather than in it. The state at 4.3 Å may be a magnet, as its test with spin gave no usable energy.", "rev-vdW-DF2": -9.75, "RPBE": -9.46, "BEEF-vdW": -9.59, "r²SCAN+rVV10": -10.36}, {"member": "I", "note": "At 0.0 Å the guest lies 2.0 Å off the site, beside or over the vacancy, rather than in it. The state at 0.0 Å may be a magnet, as its test with spin gave no usable energy. The state at 4.3 Å may be a magnet, as its test with spin gave no usable energy.", "rev-vdW-DF2": -10.95, "RPBE": -10.74, "BEEF-vdW": -10.82, "r²SCAN+rVV10": -11.56}, {"member": "Hf", "note": "At 0.0 Å the guest lies 1.5 Å off the site, beside or over the vacancy, rather than in it. At 4.3 Å the guest lies 1.2 Å off the site, beside or over the vacancy, rather than in it. The state at 0.0 Å isn't the lowest that was found. A structure with the guest over 2.4 Å from the site lies 0.44 eV lower, in rev-vdW-DF2 on the structures' mesh, and such structures weren't sought for themselves. The state at 2.1 Å isn't the lowest that was found. A structure with one of the film's atoms moved by over 1.5 Å lies 6.87 eV lower, in rev-vdW-DF2 on the structures' mesh, and such structures weren't sought for themselves.", "rev-vdW-DF2": -6.05, "RPBE": -5.71, "BEEF-vdW": -5.83, "r²SCAN+rVV10": -6.27}, {"member": "Ta", "note": "At 0.0 Å the guest lies 1.3 Å off the site, beside or over the vacancy, rather than in it. At 4.3 Å the guest lies 1.0 Å off the site, beside or over the vacancy, rather than in it. The state at 2.1 Å isn't the lowest that was found. A structure with one of the film's atoms moved by over 1.5 Å lies 6.01 eV lower, in rev-vdW-DF2 on the structures' mesh, and such structures weren't sought for themselves.", "rev-vdW-DF2": -5.65, "RPBE": -5.29, "BEEF-vdW": -5.45, "r²SCAN+rVV10": -5.95}, {"member": "W", "note": "At 0.0 Å the guest lies 1.1 Å off the site, beside or over the vacancy, rather than in it. At 4.3 Å the guest lies 0.9 Å off the site, beside or over the vacancy, rather than in it. The state at 2.1 Å may be a magnet, as its test with spin gave no usable energy. The state at 2.1 Å isn't the lowest that was found. A structure with one of the film's atoms moved by over 1.5 Å lies 4.84 eV lower, in rev-vdW-DF2 on the structures' mesh, and such structures weren't sought for themselves.", "rev-vdW-DF2": -5.24, "RPBE": -4.87, "BEEF-vdW": -5.04, "r²SCAN+rVV10": -5.46}, {"member": "Ir", "note": "At 0.0 Å the guest lies 1.1 Å off the site, beside or over the vacancy, rather than in it. The state at 0.0 Å may be a magnet, as its test with spin gave no usable energy.", "rev-vdW-DF2": -4.53, "RPBE": -4.41, "BEEF-vdW": -4.56, "r²SCAN+rVV10": -4.57}, {"member": "Pt", "note": "At 0.0 Å the guest lies 1.3 Å off the site, beside or over the vacancy, rather than in it.", "rev-vdW-DF2": -4.92, "RPBE": -4.86, "BEEF-vdW": -5.01, "r²SCAN+rVV10": -4.98}]}]}